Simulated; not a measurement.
{"formula": "Ba2Sr8Mg", "space_group": "P4/mmm", "property": "Bader charges", "method": {"name": "r²SCAN, with Bader's analysis of the density", "program": "our DFT code", "known_error": "In our tests on over 100 crystals, our DFT code's and VASP's mean charges of an element differed by 0.01 e in the median, and by about 0.3 e at most, in perchlorates, where our DFT code's match a calculation with all the electrons."}, "notes": ["Sites are numbered by element in the order of the structure's list, and are given only where an element's atoms differ by 0.05 e or more.", "A Bader charge is not an oxidation state: in a salt it's usually smaller, and in an alloy it also counts how the atoms share the space.", "Our own script averages the atoms' charges, and gives any maximum of the density on a bond between two like atoms of a non-metal or metalloid to those atoms.", "Electrons between the atoms, as in an electride, count as an atom's unless the density has a maximum there."], "caution": "The crystal's structure or ground state is in some doubt; see the notes after the results.", "values": {"mean_charges_e": {"Ba": 0.46, "Sr": 0.17, "Mg": -2.31}, "charges_of_unlike_sites_e": {"Sr1": -0.14, "Sr2": -0.22, "Sr3": 0.53}, "mean_basin_volumes_Å3": {"Ba": 51.7, "Sr": 54.1, "Mg": 81.1}}, "structure": {"cell": {"a": 5.895, "c": 17.769}, "sites": [["Ba", "2g", 0, 0, 0.3077], ["Sr", "2e", 0, 0.5, 0.5], ["Sr", "2h", 0.5, 0.5, 0.3094], ["Sr", "4i", 0, 0.5, 0.1176], ["Mg", "1a", 0, 0, 0]], "relaxed_in": "r²SCAN", "starting_structure": "a calculated one from the Alexandria database"}, "ground_state": {"method": "r²SCAN", "program": "our DFT code", "energy_above_hull_meV_per_atom": 54, "magnetic_order": "antiferromagnetic", "kind_of_order_is_decided_in_this_method": false}, "notes_on_the_results": {"notes": ["The remaining notes are on the crystal's structure and ground state.", "The magnetic order is undecided, since the orders that were compared may have ended in different structures or states. DFT often gives a metal weak moments that the real one lacks, so this one's may not be real."]}, "run_times": {"this_property": ["Our DFT code, r²SCAN single point with Bader charges (22 atoms, 72 k-points, spin-polarised): 12 min on 16 vCPUs (Intel Xeon)."]}}